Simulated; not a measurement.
{"formula": "Na2YbGeO4", "space_group": "I-42m", "property": "lattice thermal conductivity", "of": {"temperature_K": 300}, "method": {"name": "the phonons' Boltzmann equation with three-phonon, four-phonon and isotope scattering but none by electrons, and wave-like tunnelling between branches, on forces from r²SCAN", "program": "The DFT code, phono3py 4.13 and FourPhonon 1.3, with our own scripts for the force constants", "known_error": "In our test of r²SCAN near 300 K on 44 crystals that are bonded in three dimensions, it lay typically 13% above single crystals' measured values and 50% above polycrystals', and one in ten was off by a factor of 2. None of those was a metal or a magnet, or held hydrogen."}, "notes": ["The crystal is taken as perfectly ordered, and any mixing of its elements on one kind of site, as in a solid solution, would usually lower the conductivity, and greatly if their masses differ widely.", "The conductivity is a mean over directions, for the perfect lattice as it is at 0 K, whether or not that survives to this temperature.", "The force constants were fitted to the forces in 140 randomly displaced supercells, without the long-range forces of Born charges, which need a gap.", "In r²SCAN the crystal has no gap, or one of under 0.1 eV. Heat that electrons carry, which is most of a good metal's, is left out, and so is their scattering of phonons. In our test, InAs, InSb and black phosphorus, whose calculated gaps are under 0.1 eV, came within 13% of their measured conductivities. Cu, TiC and θ-TaN came within 15% of the lattice's part in published calculations that have that scattering, but W was 4 times as high. Al was about 2 to 3.5 times as high as published even without it. TiN, HfN, TaC and NbC, which were checked for their high values, were 4 to 9 times as high as published lattice parts.", "The strongest bonds set the cubic forces' share, which says little of a loosely held atom.", "The carriers' medians are weighted by the heat that each mode carries, and that of the free path needn't be the product of the other two. These medians follow whichever modes still carry the heat, so more scattering can raise them.", "Branches are counted from the lowest at each wavevector.", "The phonons' mesh has 1,210 wavevectors, and a listed mode's share of the heat is that of all its equivalent wavevectors together. The modes nearest Γ also stand for the longer waves that the mesh misses, so their shares, and those of the lowest frequencies, depend on the mesh.", "Tunnelling between branches is in the conductivity, and is left out of the shares of the heat and of the medians.", "The heat capacity and the diffusivity too are the vibrations' alone.", "The supercells' electrons are smeared by 0.2 eV, which weakens any anomaly that comes from the Fermi surface.", "Wavevectors q are in the reciprocal axes of the conventional cell.", "The values leave out spin–orbit coupling.", "The remaining notes are on the crystal's structure and ground state.", "r²SCAN binds trivalent Yb too weakly, by about 0.6 eV for each Yb atom beyond its usual error, and divalent YbCl₂ by 0.4, in our tests against measurement.", "r²SCAN puts ytterbium's filled 4f states too high, so the real gap may be much wider than r²SCAN's."], "values": {"conductivity_W_per_m_K": 6.1, "conductivity_by_axis_W_per_m_K": {"a": 7.0, "b": 7.0, "c": 4.3}, "isotopically_pure_conductivity_W_per_m_K": 6.2, "conductivity_in_100_nm_grains_W_per_m_K": 4.0, "conductivity_by_axis_within_one_100_nm_grain_W_per_m_K": {"a": 4.8, "b": 4.8, "c": 2.6}, "frequency_below_which_heat_is_carried_in_100_nm_grains_cm-1": {"50%": 65, "90%": 185}, "percent_of_heat_by_the_lowest_three_branches_in_100_nm_grains": 69, "lattice_thermal_diffusivity_mm2_per_s": 2.7, "isochoric_heat_capacity_MJ_per_m3_K": 2.25, "heat_carriers": {"median_free_path_nm": 31, "median_speed_km_per_s": 2.2, "median_lifetime_ps": 14, "percent_of_heat_capacity_that_carries_half_the_heat": 1.5}, "frequency_below_which_heat_is_carried_cm-1": {"50%": 51, "90%": 160}, "percent_of_heat_by_frequency_cm-1": {"0 to 25": 18, "25 to 50": 30, "50 to 75": 22, "75 to 100": 8, "100 to 125": 4, "125 to 150": 6, "150 to 175": 4, "175 to 200": 3, "200 to 225": 2, "over 225": 3}, "percent_of_heat_by_branch": {"1": 21, "2": 31, "3": 26, "4": 2, "5": 3, "6": 4, "7 to 24": 12}, "modes_that_carry_the_most_heat": [{"branch": 3, "at": "q = (1/11, 0, 0)", "equivalent_wavevectors": 4, "frequency_cm-1": 28, "speed_km_per_s": 4.4, "lifetime_ps": 74, "percent_of_heat": 4.9}, {"branch": 2, "at": "q = (1/11, 0, 0)", "equivalent_wavevectors": 4, "frequency_cm-1": 17, "speed_km_per_s": 2.6, "lifetime_ps": 160, "percent_of_heat": 3.9}, {"branch": 3, "at": "q = (1/11, 0, 1/5)", "equivalent_wavevectors": 8, "frequency_cm-1": 40, "speed_km_per_s": 4.1, "lifetime_ps": 32, "percent_of_heat": 3.2}, {"branch": 1, "at": "q = (1/11, 0, 0)", "equivalent_wavevectors": 4, "frequency_cm-1": 16, "speed_km_per_s": 2.5, "lifetime_ps": 130, "percent_of_heat": 2.9}, {"branch": 2, "at": "q = (1/11, 0, 1/5)", "equivalent_wavevectors": 8, "frequency_cm-1": 23, "speed_km_per_s": 2.6, "lifetime_ps": 70, "percent_of_heat": 2.8}, {"branch": 3, "at": "q = (1/11, 1/11, 1/5)", "equivalent_wavevectors": 8, "frequency_cm-1": 51, "speed_km_per_s": 4.3, "lifetime_ps": 21, "percent_of_heat": 2.1}, {"branch": 3, "at": "q = (0, 0, 1/5)", "equivalent_wavevectors": 2, "frequency_cm-1": 27, "speed_km_per_s": 4.0, "lifetime_ps": 73, "percent_of_heat": 2.1}, {"branch": 3, "at": "q = (1/11, 1/11, 0)", "equivalent_wavevectors": 4, "frequency_cm-1": 43, "speed_km_per_s": 4.7, "lifetime_ps": 24, "percent_of_heat": 1.6}], "heat_capacity_weighted_anharmonic_linewidth_percent_of_frequency": 2.0, "cubic_forces_at_classical_thermal_displacements_percent_of_harmonic": 20, "four_phonon_percent_of_heat_carrying_phonons_scattering": 5, "tunnelling_percent_of_conductivity": 2}, "structure": {"cell": {"a": 4.815, "c": 10.295}, "sites": [["Na", "4d", 0, 0.5, 0.25], ["Yb", "2a", 0, 0, 0], ["Ge", "2b", 0, 0, 0.5], ["O", "8i", 0.2108, 0.2108, 0.3979]], "relaxed_in": "r²SCAN", "starting_structure": "a calculated one from the Alexandria database"}, "ground_state": {"method": "r²SCAN", "program": "dft", "energy_above_hull_meV_per_atom": 146, "magnetic_order": "none"}, "notes_on_the_results": {"notes": ["The conductivity would be 6% higher without four-phonon scattering, and 2% lower in the relaxation-time approximation.", "Our own correction for the longest sound waves, which phono3py's mesh samples poorly, gives 12% of the conductivity.", "The grains' walls are taken to scatter every phonon. The conductivity in grains includes 0.15 W/(m K) of tunnelling, which was calculated again with the walls' scattering added to the modes' widths. The values by axis within one grain include tunnelling.", "By the fitted force constants, the lowest optical mode at Γ is 116 cm⁻¹, moving the atoms mostly perpendicular to c, with 35% of its kinetic energy on Na, 34% on Yb and 27% on O; and the lowest mode of the waves that double the cell, at q = (1/2, 1/2, 0), is 45 cm⁻¹, moving the atoms mostly perpendicular to c, with 78% of its kinetic energy on Yb and 13% on O. A mode can be low because its atoms are heavy, so these shares needn't show which atom is held most loosely.", "A separate calculation of its harmonic spectrum, by frozen waves, found no imaginary mode at its own wavevectors.", "The remaining notes are on the crystal's structure and ground state.", "Spin–orbit coupling takes the ground state's density of states at the Fermi level from 0.00 to 2.64 per eV per atom."]}, "run_times": {"this_property": ["Drawing of randomly displaced supercells: 1 s on 4 vCPUs (AMD EPYC).", "r²SCAN single point, 144 runs: from 9 s (24 atoms, 45 k-points) to 96 s (40 atoms, 96 k-points) on 16 vCPUs (Intel Xeon), summing to 70 min.", "phono3py and FourPhonon, phonon Boltzmann transport with three-phonon scattering and randomly sampled four-phonon processes, after a fit of force constants to given forces (8 atoms, 1,210 three-phonon q-points): 2.3 min on 16 vCPUs (AMD EPYC).", "Together these used 19 vCPU-hours."]}}